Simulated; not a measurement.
{"material": "amorphous SiO₂/largely crystalline HfO₂ with an oxide layer of 50% Mg and 50% Sr, at 10.9×10¹⁴ cations/cm²", "family": "thinner and thicker dipole layers between amorphous silica and largely crystalline hafnia", "design": {"dopant": "Mg", "codopant": "Sr", "share": 50, "cations": 12}, "added_cations_1e14_per_cm2": {"Mg": 5.44, "Sr": 5.44}, "method": "Learned potentials made this structure. NEP89 quenched the two films, and PET-MAD relaxed them, and then, with every mass set to 25 u, melted the middle of the stack at 5000 K, held it at 3200 K for 4.5 ps, cooled it to 1400 K in 9 ps and then to 100 K, and relaxed it. r²SCAN at 500 eV (PAW, Γ point, dipole correction) then relaxed it for up to 12 steps, towards 0.12 eV/Å. Atoms tagged 0 stayed where the potentials put them, and those tagged 2 moved as one body. The undoped stacks' and crystalline oxides' values were calculated beforehand in the DFT code, with the same PAW files. A threshold shift is the vacuum step of a blank, which is the same stack with a layer of HfO₂, less this stack's. The blank's layer has as many cations as this one. What HSE06 adds to the blank is taken from a blank with eight. No cell was tested for whether bonds still join the silica to the hafnia.", "check_against_measurements": "At this dose the method failed its check. With La, Al and Y, mean shifts from the blank were 0.37 V off, where predicting no shift gives 0.29, though the three came out in the measured order. From the stack with no layer, which wasn't the check's zero, they were 0.20 V off. The measured values were interpolated or scaled from other doses, and the other elements and quantities are unchecked at this one. Measured with Mg alone, in other stacks: −0.2 V (Ritzenthaler et al., ICICDT 2015) and −0.5 V (Sato et al., VLSI Symposium 2008), both at unknown doses. Measured with Sr alone, in other stacks: the most negative of five caps of unknown dose (Kirsch et al., Applied Physics Letters, 2008), whose shifts were 0.25 to 0.6 V in size (Sivasubramani et al., VLSI Symposium 2007).", "limits": "There is no silicon channel, gate metal or fixed charge, and the layer was put at the interface by hand. The potentials have no explicit long-range electrostatics. PET-MAD's energies favour large dipoles more than r²SCAN's do, so it probably exaggerates differences between layers. The slab's free faces can set its gap. The melt's height is fixed by an assumed volume for each oxide, which the added thickness mostly repeats.", "note": "This is one small glass. Its step scatters from glass to glass by 0.6 to 1.2 V, depending on the layer, so only the mean of many is a prediction. A state's shares are as the DFT code divides it among the atoms, and another division would give other shares.", "zero_of_the_shifts": "The blank only adds HfO₂ to HfO₂, which should shift nothing, yet its vacuum step lies 0.41 ± 0.05 V from that of the stack with no layer, for an unknown cause. So the zero of these shifts is unsure by about that much, and those from the blank were mostly more negative than the measured ones.", "threshold_shift_of_all_cells_V": {"mean": -1.234, "standard_error": 0.091, "cells": 128, "mean_from_the_stack_with_no_layer": -0.824}, "r2SCAN": {"vacuum_step_hafnia_less_silica_eV": -1.43, "slab_gap_eV": 3.832, "highest_filled_state_shares": {"Si": 0.04, "O": 0.95, "Hf": 0.0, "Mg": 0.01, "Sr": 0.0}, "lowest_empty_state_shares": {"Si": 0.0, "O": 0.4, "Hf": 0.6, "Mg": 0.0, "Sr": 0.0}, "threshold_shift_V": -0.093, "largest_force_left_eV_per_angstrom": 0.077, "dopants": {"Mg": {"effective_coordination_number": 3.87, "oxygen_bond_angstrom": 1.989, "share_of_its_oxygens_on_Si": 0.61, "share_of_its_oxygens_on_Hf": 0.39}, "Sr": {"effective_coordination_number": 5.78, "oxygen_bond_angstrom": 2.563, "share_of_its_oxygens_on_Si": 0.64, "share_of_its_oxygens_on_Hf": 0.43}}, "Si_O_Si_bridges": 40, "oxygens_on_one_Si": 17, "O_O_bonds": 0}, "structure_from_the_learned_potentials": {"cell_angstrom": [10.5, 10.5, 29.0], "elements": "Si O O O O O O O O O Si Si O Si O O O O O Si O O Si Si Si O O Si O O O O O Si Si Si Si O O O Si O Si O O Si O Si O O O O O O O Si Si O O Si O Si Si O O Si O O O O O Si Hf Hf O Hf Hf O O O Hf O Hf O O O O O O O O O O O Hf Hf O O O O O O O O O O O Hf O O O Hf O Hf Hf O Hf O O Hf O Hf Hf O O Hf O O Hf O O Hf Hf O Hf O O O Hf O Hf O O Hf O Mg Mg Sr Sr Mg O Sr Sr O O O O Mg O Sr O O Mg Mg Sr O O O", "tags": "010010000000111110100001100110100011110101010110101010110010011000011110111212122212222222211122112221121221121212111212122211122111212111121221111111111111111111111111", "positions_angstrom": [[1.001, 0.464, 6.102], [0.692, 8.929, 9.755], [0.733, 9.462, 5.476], [10.414, 1.648, 5.761], [1.09, 7.337, 14.664], [9.079, 9.995, 8.44], [3.467, 5.588, 7.314], [7.79, 6.24, 5.114], [2.524, 7.428, 5.489], [0.857, 7.606, 7.427], [3.625, 1.691, 6.566], [9.263, 5.832, 5.697], [8.217, 2.3, 10.063], [0.74, 8.664, 13.765], [2.145, 3.19, 14.566], [6.441, 3.197, 15.799], [5.499, 7.95, 11.875], [1.061, 4.887, 7.664], [2.54, 4.101, 12.169], [0.24, 6.236, 8.057], [2.949, 3.075, 7.053], [9.174, 3.035, 7.794], [0.988, 7.881, 5.825], [5.415, 6.563, 11.024], [2.571, 5.22, 10.98], [4.939, 6.402, 5.166], [7.831, 2.153, 5.736], [9.484, 1.75, 10.994], [10.464, 6.474, 9.59], [4.55, 7.909, 7.246], [4.805, 1.802, 10.112], [6.599, 3.22, 7.794], [0.977, 0.293, 7.708], [2.572, 4.368, 7.927], [7.253, 4.856, 12.91], [0.11, 10.208, 8.964], [7.459, 2.61, 14.662], [7.282, 9.258, 10.401], [10.41, 6.859, 5.104], [9.602, 8.932, 13.949], [3.802, 6.824, 6.281], [7.912, 4.796, 9.435], [9.294, 2.764, 6.17], [3.922, 6.036, 10.966], [5.089, 1.95, 5.898], [5.772, 9.395, 11.156], [2.611, 4.254, 9.589], [7.906, 3.385, 8.771], [10.493, 2.717, 11.812], [3.947, 0.714, 7.799], [1.53, 10.021, 14.17], [9.305, 6.053, 7.321], [0.112, 0.994, 9.971], [6.349, 5.993, 7.276], [6.339, 5.429, 11.676], [3.35, 3.463, 13.526], [7.565, 9.588, 8.77], [6.233, 4.165, 5.339], [1.397, 6.237, 11.359], [6.339, 5.727, 5.669], [6.504, 0.295, 8.544], [4.986, 0.594, 9.069], [0.434, 7.658, 10.871], [2.498, 0.951, 5.654], [7.126, 8.416, 7.751], [6.422, 2.822, 6.207], [9.533, 4.225, 5.445], [7.503, 1.027, 14.82], [5.808, 7.008, 9.538], [6.922, 3.194, 13.125], [4.684, 9.717, 9.965], [5.906, 7.376, 7.981], [1.806, 3.002, 19.812], [8.553, 2.938, 19.708], [10.396, 5.22, 16.545], [8.763, 7.242, 23.467], [5.457, 8.548, 19.793], [1.759, 8.496, 21.882], [3.499, 1.865, 19.486], [1.762, 0.522, 22.077], [3.512, 9.908, 22.366], [5.261, 8.496, 21.884], [5.514, 4.978, 15.697], [0.015, 6.092, 23.89], [3.511, 3.285, 23.838], [8.762, 5.77, 22.081], [0.012, 8.532, 23.839], [5.26, 3.246, 21.881], [7.008, 3.284, 23.837], [7.011, 8.535, 23.842], [3.513, 0.845, 23.891], [3.471, 9.26, 20.084], [3.464, 4.443, 20.234], [0.535, 1.682, 16.69], [3.512, 4.657, 22.366], [0.012, 9.907, 22.369], [0.1, 1.896, 19.761], [3.449, 8.936, 16.258], [0.012, 3.284, 23.835], [7.011, 0.845, 23.896], [1.762, 3.247, 21.881], [8.831, 1.95, 17.937], [8.802, 6.95, 18.142], [3.512, 6.094, 23.893], [4.863, 6.781, 18.989], [8.761, 8.496, 21.884], [5.264, 0.521, 22.077], [10.355, 0.562, 18.245], [3.956, 2.09, 12.906], [5.261, 5.771, 22.078], [8.638, 4.442, 18.377], [7.011, 9.907, 22.371], [10.461, 7.235, 19.961], [1.763, 7.242, 23.464], [5.169, 3.015, 19.779], [7.109, 7.243, 19.962], [8.757, 8.468, 19.667], [8.761, 0.52, 22.082], [5.354, 9.713, 18.187], [5.262, 1.992, 23.465], [7.109, 9.69, 20.295], [8.762, 1.993, 23.466], [5.261, 7.242, 23.467], [7.01, 6.096, 23.891], [0.164, 4.457, 20.132], [3.498, 10.229, 17.68], [6.784, 1.933, 19.528], [0.012, 0.845, 23.892], [1.763, 1.994, 23.464], [2.033, 3.922, 18.033], [10.47, 9.746, 20.217], [1.548, 8.468, 19.753], [7.01, 4.658, 22.366], [8.969, 3.213, 14.863], [0.013, 4.658, 22.365], [1.897, 6.857, 18.311], [6.931, 4.386, 20.263], [6.627, 6.257, 16.744], [6.979, 5.776, 18.635], [1.764, 5.772, 22.074], [10.42, 5.726, 18.494], [3.508, 8.536, 23.836], [8.761, 3.246, 21.882], [3.495, 5.479, 18.347], [1.075, 8.514, 12.164], [8.734, 9.236, 12.156], [2.433, 7.298, 16.091], [0.313, 4.647, 13.601], [10.051, 0.961, 14.261], [2.247, 2.602, 16.432], [5.252, 4.257, 18.124], [6.927, 0.739, 17.257], [2.29, 1.903, 10.866], [3.706, 5.766, 16.378], [8.76, 5.103, 12.475], [9.362, 7.619, 11.345], [1.544, 9.812, 18.203], [9.622, 3.348, 16.716], [8.938, 0.618, 11.996], [3.868, 10.455, 14.319], [5.793, 10.475, 12.316], [6.919, 5.619, 14.291], [8.815, 5.856, 10.651], [5.71, 1.895, 11.919], [8.772, 7.007, 15.647], [3.697, 1.256, 16.498], [8.913, 9.691, 18.006], [4.434, 4.515, 14.016]]}, "structure_after_r2SCAN": {"cell_angstrom": [10.5, 10.5, 29.0], "elements": "Si O O O O O O O O O Si Si O Si O O O O O Si O O Si Si Si O O Si O O O O O Si Si Si Si O O O Si O Si O O Si O Si O O O O O O O Si Si O O Si O Si Si O O Si O O O O O Si Hf Hf O Hf Hf O O O Hf O Hf O O O O O O O O O O O Hf Hf O O O O O O O O O O O Hf O O O Hf O Hf Hf O Hf O O Hf O Hf Hf O O Hf O O Hf O O Hf Hf O Hf O O O Hf O Hf O O Hf O Mg Mg Sr Sr Mg O Sr Sr O O O O Mg O Sr O O Mg Mg Sr O O O", "tags": "010010000000111110100001100110100011110101010110101010110010011000011110111212122212222222211122112221121221121212111212122211122111212111121221111111111111111111111111", "positions_angstrom": [[1.001, 0.464, 6.102], [0.708, 8.941, 9.716], [0.733, 9.462, 5.476], [10.414, 1.648, 5.761], [0.995, 7.422, 14.566], [9.079, 9.995, 8.44], [3.467, 5.588, 7.314], [7.79, 6.24, 5.114], [2.524, 7.428, 5.489], [0.857, 7.606, 7.427], [3.625, 1.691, 6.566], [9.263, 5.832, 5.697], [8.196, 2.298, 10.035], [0.676, 8.755, 13.683], [2.033, 3.232, 14.44], [6.469, 3.302, 15.744], [5.491, 7.967, 11.873], [1.061, 4.887, 7.664], [2.566, 4.155, 12.106], [0.24, 6.236, 8.057], [2.949, 3.075, 7.053], [9.174, 3.035, 7.794], [0.988, 7.881, 5.825], [5.336, 6.601, 10.997], [2.523, 5.285, 10.948], [4.939, 6.402, 5.166], [7.831, 2.153, 5.736], [9.482, 1.797, 10.954], [10.451, 6.506, 9.576], [4.55, 7.909, 7.246], [4.798, 1.818, 10.088], [6.599, 3.22, 7.794], [0.977, 0.293, 7.708], [2.572, 4.368, 7.927], [7.162, 4.905, 12.831], [0.106, 10.222, 8.957], [7.466, 2.717, 14.588], [7.271, 9.275, 10.4], [10.41, 6.859, 5.104], [9.548, 9.033, 13.865], [3.802, 6.824, 6.281], [7.898, 4.797, 9.433], [9.294, 2.764, 6.17], [3.8, 6.216, 10.868], [5.089, 1.95, 5.898], [5.757, 9.41, 11.148], [2.604, 4.288, 9.581], [7.906, 3.385, 8.771], [10.485, 2.801, 11.728], [3.947, 0.714, 7.799], [1.479, 10.104, 14.076], [9.305, 6.053, 7.321], [0.106, 1.012, 9.953], [6.349, 5.993, 7.276], [6.15, 5.379, 11.632], [3.295, 3.475, 13.466], [7.565, 9.588, 8.77], [6.233, 4.165, 5.339], [1.308, 6.237, 11.379], [6.339, 5.727, 5.669], [6.504, 0.295, 8.544], [4.986, 0.6, 9.063], [0.403, 7.699, 10.843], [2.498, 0.951, 5.654], [7.126, 8.416, 7.751], [6.422, 2.822, 6.207], [9.533, 4.225, 5.445], [7.539, 1.137, 14.746], [5.824, 7.03, 9.538], [6.892, 3.244, 13.058], [4.674, 9.725, 9.958], [5.906, 7.376, 7.981], [1.74, 3.259, 19.651], [8.476, 3.204, 19.55], [10.337, 5.436, 16.405], [8.683, 7.536, 23.287], [5.388, 8.779, 19.62], [1.679, 8.79, 21.703], [3.424, 2.122, 19.348], [1.683, 0.815, 21.898], [3.432, 10.202, 22.186], [5.182, 8.79, 21.705], [5.455, 5.063, 15.653], [-0.065, 6.386, 23.711], [3.432, 3.579, 23.658], [8.682, 6.063, 21.901], [-0.068, 8.826, 23.66], [5.18, 3.539, 21.701], [6.928, 3.578, 23.657], [6.932, 8.828, 23.662], [3.433, 1.139, 23.711], [3.398, 9.503, 19.867], [3.395, 4.713, 20.063], [0.488, 1.895, 16.593], [3.432, 4.951, 22.186], [-0.068, 10.2, 22.189], [0.034, 2.168, 19.627], [3.359, 9.071, 16.136], [-0.067, 3.577, 23.656], [6.931, 1.138, 23.716], [1.683, 3.54, 21.702], [8.763, 2.197, 17.816], [8.712, 7.21, 17.967], [3.433, 6.388, 23.714], [4.824, 6.99, 18.826], [8.681, 8.79, 21.705], [5.184, 0.814, 21.897], [10.274, 0.805, 18.132], [3.904, 2.106, 12.839], [5.181, 6.065, 21.898], [8.573, 4.701, 18.231], [6.932, 10.201, 22.191], [10.374, 7.505, 19.788], [1.684, 7.535, 23.285], [5.094, 3.273, 19.614], [7.048, 7.503, 19.815], [8.672, 8.733, 19.495], [8.681, 0.814, 21.902], [5.301, 9.881, 17.981], [5.183, 2.286, 23.285], [7.02, 9.96, 20.109], [8.682, 2.286, 23.286], [5.182, 7.536, 23.287], [6.93, 6.389, 23.711], [0.1, 4.737, 19.967], [3.428, 10.384, 17.529], [6.706, 2.201, 19.393], [-0.067, 1.138, 23.712], [1.683, 2.287, 23.285], [1.975, 4.148, 17.867], [10.392, 10.02, 20.046], [1.466, 8.722, 19.579], [6.931, 4.951, 22.186], [8.958, 3.364, 14.74], [-0.067, 4.951, 22.186], [1.834, 7.091, 18.164], [6.833, 4.66, 20.084], [6.545, 6.455, 16.582], [6.912, 6.048, 18.477], [1.685, 6.065, 21.895], [10.334, 5.986, 18.336], [3.428, 8.829, 23.657], [8.681, 3.54, 21.703], [3.422, 5.718, 18.178], [1.061, 8.562, 12.106], [8.666, 9.32, 12.104], [2.334, 7.443, 15.966], [0.268, 4.784, 13.478], [10.087, 1.12, 14.178], [2.208, 2.768, 16.324], [5.163, 4.458, 17.912], [6.858, 0.961, 17.144], [2.273, 1.963, 10.808], [3.645, 5.951, 16.221], [8.657, 5.22, 12.394], [9.325, 7.702, 11.29], [1.452, 10.04, 18.032], [9.593, 3.564, 16.587], [8.943, 0.686, 11.97], [3.828, 10.494, 14.205], [5.79, 10.505, 12.294], [6.825, 5.677, 14.202], [8.776, 5.941, 10.584], [5.694, 1.932, 11.889], [8.679, 7.133, 15.443], [3.652, 1.406, 16.354], [8.834, 9.951, 17.854], [4.39, 4.475, 14.02]]}, "run_times": ["melt and quench of 2 cells with the learned potential PET-MAD, 64 runs (168 atoms): 3,238 to 5,884 s each on 4 vCPUs (AMD EPYC, Intel Xeon).", "r²SCAN relaxation, 128 runs (168 atoms): 125 to 979 s each on 16 vCPUs (AMD EPYC, Intel Xeon).", "HSE06 single point, 4 runs (168 atoms): 448 to 914 s each on 16 vCPUs (AMD EPYC, Intel Xeon)."]}